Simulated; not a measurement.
{"formula": "Zr3Fe", "space_group": "C2/m", "property": "relaxed structure and formation energy", "method": {"name": "r²SCAN", "program": "dft", "known_error": "On magnetic metals in our tests, it missed measured formation enthalpies by 0.08 eV per atom and volumes by 2% on average."}, "notes": ["The hull is built from a list of measured and predicted phases of these elements, in the same method. Most of those were relaxed by a learned potential and then loosely by DFT, which in a few left the potential's cell as it was.", "In our tests the cohesive energies of 22 transition metals missed by 0.4 eV per atom on average, and a compound carries its elements' errors in proportion.", "The states at the Fermi level are averaged over about 0.1 eV.", "A label such as Zr1 counts that element's sites, in the structure's order.", "The formation energy is relative to ω-Zr (lower in r²SCAN than its usual form) and ferromagnetic bcc Fe.", "r²SCAN puts the magnetic metals Cr, Fe and Co too low in energy beside many of their compounds, so one that has been made can seem unstable, most of all where that element is among its competing phases. In our tests, the formation energies of CoSb, Co₂P, Zr₂Co, HfCo₂, FeGe, FeSi and Cr₃Si lay about 0.1 to 0.2 eV per atom above measured ones, but those of Pt's alloys with Cr or Fe (CrPt₃, FePt, FePt₃ and Fe₃Pt) lay about as far below.", "r²SCAN can give a metal moments that are too large, or that the real one lacks, and can choose the wrong order."], "caution": "Some of these results are doubtful; see the notes after them.", "structure": {"cell": {"a": 11.043, "b": 3.307, "c": 8.854, "beta": 91.85}, "sites": [["Zr", "4i", 0.0718, 0, 0.2599], ["Zr", "4i", 0.3594, 0, 0.4363], ["Zr", "4i", 0.3662, 0, 0.0535], ["Fe", "4i", 0.238, 0, 0.7635]], "relaxed_in": "r²SCAN", "before_relaxation": {"source": "a measured one from the Crystallography Open Database", "space_group": "Cmcm", "cell": {"a": 3.321, "b": 10.966, "c": 8.825}, "sites": [["Zr", "4c", 0, 0.0693, 0.25], ["Zr", "8f", 0, 0.3627, 0.0581], ["Fe", "4c", 0, 0.739, 0.25]]}}, "values": {"formation_energy_eV_per_atom": 0.002, "energy_above_hull_meV_per_atom": 77, "cohesive_energy_eV_per_atom": 5.43, "band_gap_eV": 0.0, "states_at_fermi_level_per_eV_per_atom": 0.96, "unenhanced_sommerfeld_coefficient_mJ_per_K2_per_mol_of_atoms": 2.25, "density_g_per_cm3": 6.77, "volume_Å3_per_atom": 20.2, "magnetic_order": "antiferromagnetic", "kind_of_order_is_decided_in_this_method": true, "net_moment_μB_per_formula_unit": 0.0, "dimensions_of_bonding": 3, "is_polar": false, "nearest_neighbours_Å": {"Zr–Fe": 2.61}, "neighbours": {"Zr1": "3 Fe (2 at 2.69 and 1 at 3.42 Å, the nearest two 76° apart) and 11 Zr at 3.23 to 3.49 Å", "Zr2": "3 Fe (2 at 2.63 and 1 at 3.23 Å, the nearest two 78° apart) and 11 Zr at 3.17 to 3.49 Å", "Zr3": "3 Fe (2 at 2.61 and 1 at 2.89 Å) and 10 Zr at 3.13 to 3.39 Å", "Fe": "9 Zr at 2.61 to 3.42 Å and 2 Fe at 3.31 Å"}, "lowest_mixture_of_other_formulas": [{"formula": "Zr", "share_of_atoms": 0.625}, {"formula": "ZrFe2", "space_group": "Fd-3m", "share_of_atoms": 0.375, "formation_energy_eV_per_atom": -0.199, "structure_is_from": "the Materials Project"}], "energy_above_that_mixture_meV_per_atom": 77}, "measured": ["The calculation began from the structure of COD 1527778 (Metalurgija, Croatia 29, 3, 1990).", "Measured on Zr3Fe (Cmcm): volume 20.09 Å³/atom (diffraction)."], "notes_on_the_results": {"notes": ["DFT reaches this structure both by itself and after a learned potential has taken the relaxation's first steps. No distortion of lower symmetry was looked for, except any that an order of spins or orbitals brings, so the crystal may be unstable against one.", "The crystal's relaxation began in space group Cmcm with 8 atoms in the primitive cell, and didn't keep that symmetry.", "Another structure of this formula, a measured one (COD 1527778) in space group Cmcm, lies 3 meV per atom above the crystal, which counts as a tie, and has nearly the same volume.", "Against the structure on which the magnetic orders were first compared, the lowest one's relaxation strains the crystal by up to 1.6% and shifts atoms by up to 0.12 Å."]}, "run_times": {"relaxation_and_ground_state": ["r²SCAN single point, 10 runs (8 atoms): from 11 s (288 k-points, light settings) to 1.9 min (384 k-points, spin-polarised, light settings) on 4 vCPUs, summing to 10 min.", "r²SCAN single point, 18 runs (spin-polarised): from 14 s (16 atoms, 144 k-points, light settings) to 3.0 min (16 atoms, 320 k-points) on 16 vCPUs, summing to 16 min.", "r²SCAN relaxation, 5 runs: from 40 s (8 atoms, 96 k-points, spin-polarised, 7 steps) to 4.1 min (16 atoms, 144 k-points, spin-polarised, 9 steps) on 16 vCPUs, summing to 8.7 min.", "r²SCAN single point with band energies (16 atoms, 320 k-points, bands at 180 k-points, spin-polarised): 78 s on 16 vCPUs (AMD EPYC).", "Together these used 7.6 vCPU-hours."]}}